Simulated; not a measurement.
{"material": "amorphous SiO₂/largely crystalline HfO₂ with an oxide layer of 50% Eu and 50% Zr", "family": "dipole layers between amorphous silica and largely crystalline hafnia", "design": {"dopant": "Zr", "codopant": "Eu", "share": 50}, "added_cations_1e14_per_cm2": {"Eu": 3.63, "Zr": 3.63}, "method": "Learned potentials made this structure. NEP89 quenched the two films, and PET-MAD relaxed them, and then, with every mass set to 25 u, melted the middle of the stack at 5000 K, held it at 3200 K for 4.5 ps, cooled it to 1400 K in 9 ps and then to 100 K, and relaxed it. r²SCAN in VASP at 420 eV (PAW, Γ point, dipole correction) then relaxed it for up to 12 steps, towards 0.12 eV/Å. Atoms tagged 0 stayed where the potentials put them, and those tagged 2 moved as one body. A threshold shift is the vacuum step of a blank, which is the same stack with a layer of HfO₂, less this stack's. The learned potential is poor for open 4f shells, so it melted Y in place of Eu, and only the DFT relaxation tells the two apart. There Eu is trivalent, with its 4f electrons held in the core, so their levels are left out of the gap. Our DFT code has no PAW file of Eu, Gd or Yb with 4f in the core, so VASP calculated these cells. The undoped ones are our DFT code's.", "check_against_measurements": "This method missed its check: for six elements, differences between mean shifts were 0.32 V off, where 0.25 was allowed and predicting no change gives 0.44. That supports a large change's direction, and not its size. The other quantities are unchecked. No measured shift was compared for Eu. No measured shift was compared for Zr.", "limits": "There is no silicon channel, gate metal or fixed charge, and the layer was put at the interface by hand. The potentials have no explicit long-range electrostatics. PET-MAD's energies favour large dipoles more than r²SCAN's do, so it probably exaggerates differences between layers. The slab's free faces can set its gap. The melt's height is fixed by an assumed volume for each oxide, which the added thickness mostly repeats.", "note": "This is one small glass. Its step scatters from glass to glass by 0.6 to 1.2 V, depending on the layer, so only the mean of many is a prediction. A state's shares are of its weight inside VASP's PAW spheres, and another division would give other shares.", "zero_of_the_shifts": "The blank only adds HfO₂ to HfO₂, which should shift nothing, yet its vacuum step lies 0.26 ± 0.05 V from that of the stack with no layer, for an unknown cause. So the zero of these shifts is unsure by about that much, and those from the blank were mostly more negative than the measured ones.", "threshold_shift_of_all_cells_V": {"mean": -0.274, "standard_error": 0.07, "cells": 127, "mean_from_the_stack_with_no_layer": -0.013}, "r2SCAN": {"vacuum_step_hafnia_less_silica_eV": -0.715, "slab_gap_eV": 4.192, "highest_filled_state_shares": {"Si": 0.0, "O": 0.91, "Hf": 0.01, "Zr": 0.0, "Eu": 0.08}, "lowest_empty_state_shares": {"Si": 0.0, "O": 0.13, "Hf": 0.2, "Zr": 0.66, "Eu": 0.01}, "threshold_shift_V": -1.137, "largest_force_left_eV_per_angstrom": 0.141, "dopants": {"Eu": {"effective_coordination_number": 4.84, "oxygen_bond_angstrom": 2.266, "share_of_its_oxygens_on_Si": 0.6, "share_of_its_oxygens_on_Hf": 0.45}, "Zr": {"effective_coordination_number": 5.06, "oxygen_bond_angstrom": 2.063, "share_of_its_oxygens_on_Si": 0.33, "share_of_its_oxygens_on_Hf": 0.56}}, "Si_O_Si_bridges": 39, "oxygens_on_one_Si": 18, "O_O_bonds": 0}, "structure_from_the_learned_potentials": {"cell_angstrom": [10.5, 10.5, 29.0], "elements": "Si Si Si O O O O O Si O O O O O O O O O Si O Si O O O Si O O O O O Si O Si O O Si Si O Si Si Si O O O Si O O O Si O O Si O Si Si O O O O O O O O Si O O O Si Si O Si Si Hf O O Hf Hf O Hf O O O O O O Hf O Hf O Hf Hf O O Hf Hf O O O O Hf O O Hf O O O O Hf Hf Hf O Hf O O O O O Hf O O O O O Hf O Hf Hf O Hf O O O Hf O Hf O O O O O Hf O O O O O O O O O Zr O Zr Zr Eu O O Eu O O O O O Eu Zr Eu", "tags": "1010001100100101101101001010101101011000111101100110110100011001010110001221222122211212222212121222111211211122111121211121212211112222212111211111111111111111111111", "positions_angstrom": [[6.124, 9.302, 10.546], [5.356, 6.507, 5.697], [5.552, 1.563, 9.029], [4.18, 5.397, 5.536], [1.628, 4.806, 5.464], [1.114, 8.47, 7.631], [5.075, 2.567, 10.238], [7.756, 5.531, 14.562], [8.049, 5.33, 5.908], [6.78, 2.412, 8.361], [10.017, 1.382, 12.78], [6.089, 2.103, 5.844], [2.906, 4.525, 7.76], [2.901, 3.584, 14.161], [0.042, 10.028, 5.832], [1.6, 2.2, 9.794], [8.145, 2.943, 11.971], [6.75, 5.894, 5.103], [3.024, 5.527, 8.982], [7.655, 8.978, 11.088], [1.043, 8.726, 6.038], [5.577, 8.1, 9.568], [2.514, 9.02, 5.479], [9.442, 9.755, 8.165], [0.496, 1.068, 9.362], [4.476, 9.098, 7.383], [5.213, 9.468, 11.858], [7.927, 3.803, 6.417], [4.396, 1.387, 13.532], [8.487, 1.21, 6.614], [1.501, 3.634, 10.592], [1.956, 1.076, 14.496], [0.017, 8.71, 8.788], [6.747, 3.348, 15.767], [3.513, 2.834, 5.823], [10.217, 4.258, 16.087], [9.603, 2.363, 11.572], [0.571, 7.324, 5.378], [4.574, 1.642, 6.196], [4.758, 7.742, 8.217], [4.331, 3.81, 10.984], [9.643, 1.535, 10.168], [6.068, 0.181, 9.662], [7.384, 6.15, 12.054], [0.358, 5.767, 5.817], [2.842, 3.53, 11.507], [0.762, 9.949, 9.73], [5.62, 6.753, 7.279], [9.351, 6.058, 8.343], [1.7, 5.091, 9.848], [8.764, 5.008, 9.395], [4.083, 9.208, 5.802], [4.323, 5.049, 9.876], [7.372, 4.862, 16.03], [9.804, 0.37, 7.036], [9.812, 7.369, 9.251], [4.896, 7.964, 5.077], [0.142, 5.61, 7.438], [4.504, 1.344, 7.801], [7.353, 8.145, 13.696], [9.769, 3.264, 14.909], [0.369, 1.413, 7.74], [4.37, 0.25, 5.378], [6.952, 6.529, 13.532], [9.456, 5.36, 5.082], [9.345, 8.293, 16.185], [3.315, 7.041, 8.383], [3.242, 2.079, 14.437], [8.154, 9.162, 12.642], [8.207, 6.273, 7.229], [3.06, 4.377, 6.136], [7.349, 2.369, 6.825], [4.776, 7.238, 15.976], [9.873, 5.179, 23.866], [6.376, 7.986, 23.922], [7.941, 0.079, 19.734], [1.126, 9.137, 23.491], [9.875, 10.429, 23.868], [8.123, 3.886, 23.495], [4.583, 6.53, 18.388], [1.125, 7.667, 22.1], [1.123, 5.143, 21.908], [2.873, 5.179, 23.862], [3.042, 9.164, 19.821], [6.348, 8.519, 16.801], [2.875, 1.304, 22.392], [6.224, 9.16, 19.708], [8.126, 9.136, 23.495], [6.371, 2.736, 23.923], [6.374, 1.3, 22.397], [1.124, 3.887, 23.49], [8.122, 2.416, 22.109], [8.253, 6.465, 18.456], [2.875, 6.553, 22.392], [8.229, 4.934, 19.836], [4.633, 10.392, 21.91], [6.311, 1.157, 20.305], [2.875, 7.989, 23.918], [4.63, 5.144, 21.91], [4.625, 3.887, 23.492], [2.64, 3.87, 19.4], [2.834, 6.249, 20.312], [3.589, 5.355, 13.641], [8.125, 7.666, 22.106], [3.324, 8.243, 17.054], [6.35, 6.3, 20.292], [8.124, 5.14, 21.912], [9.909, 7.51, 17.895], [2.626, 7.521, 18.764], [1.286, 0.008, 19.691], [4.627, 7.668, 22.104], [9.872, 1.301, 22.395], [0.821, 8.804, 18.647], [0.948, 3.621, 17.004], [1.068, 6.271, 18.248], [4.582, 3.382, 17.942], [8.124, 10.391, 21.912], [5.806, 1.921, 17.066], [6.374, 5.177, 23.869], [9.876, 0.696, 20.124], [3.381, 5.969, 15.486], [0.125, 5.77, 15.679], [1.123, 10.392, 21.908], [2.571, 2.759, 17.72], [9.878, 7.989, 23.918], [4.622, 10.485, 19.822], [4.628, 9.137, 23.493], [1.122, 2.416, 22.101], [0.943, 4.982, 19.846], [1.775, 0.91, 17.901], [9.856, 3.818, 19.686], [9.923, 6.373, 20.327], [6.376, 6.551, 22.396], [4.625, 2.418, 22.103], [9.874, 6.552, 22.394], [6.375, 10.427, 23.871], [2.876, 10.43, 23.861], [6.548, 3.941, 19.46], [2.872, 2.739, 23.916], [2.086, 6.353, 13.012], [4.733, 4.807, 19.578], [2.916, 1.159, 20.284], [9.875, 2.739, 23.92], [8.505, 9.047, 18.486], [7.52, 0.093, 13.125], [9.741, 8.974, 13.008], [5.381, 6.525, 13.987], [8.743, 4.529, 16.894], [3.753, 1.923, 16.013], [7.488, 0.913, 17.877], [5.481, 10.239, 13.699], [9.24, 0.462, 15.375], [6.529, 7.49, 18.618], [7.925, 9.787, 16.536], [8.101, 2.108, 14.266], [0.143, 3.628, 11.447], [6.46, 0.663, 15.476], [7.25, 4.541, 10.776], [4.444, 9.068, 14.881], [4.628, 0.488, 17.891], [5.169, 4.374, 12.21], [1.312, 9.083, 14.967], [6.311, 5.889, 16.676], [0.54, 7.2, 14.222], [0.205, 0.048, 14.146], [2.898, 10.148, 16.221]]}, "structure_after_r2SCAN": {"cell_angstrom": [10.5, 10.5, 29.0], "elements": "Si Si Si O O O O O Si O O O O O O O O O Si O Si O O O Si O O O O O Si O Si O O Si Si O Si Si Si O O O Si O O O Si O O Si O Si Si O O O O O O O O Si O O O Si Si O Si Si Hf O O Hf Hf O Hf O O O O O O Hf O Hf O Hf Hf O O Hf Hf O O O O Hf O O Hf O O O O Hf Hf Hf O Hf O O O O O Hf O O O O O Hf O Hf Hf O Hf O O O Hf O Hf O O O O O Hf O O O O O O O O O Zr O Zr Zr Eu O O Eu O O O O O Eu Zr Eu", "tags": "1010001100100101101101001010101101011000111101100110110100011001010110001221222122211212222212121222111211211122111121211121212211112222212111211111111111111111111111", "positions_angstrom": [[6.131, 9.288, 10.551], [5.356, 6.507, 5.697], [5.556, 1.551, 9.032], [4.18, 5.397, 5.536], [1.628, 4.806, 5.464], [1.114, 8.47, 7.631], [5.082, 2.556, 10.235], [7.893, 5.551, 14.593], [8.049, 5.33, 5.908], [6.78, 2.412, 8.361], [10.058, 1.381, 12.763], [6.089, 2.103, 5.844], [2.906, 4.525, 7.76], [2.996, 3.574, 14.09], [0.042, 10.028, 5.832], [1.601, 2.191, 9.784], [8.168, 2.94, 11.979], [6.75, 5.894, 5.103], [3.028, 5.527, 8.987], [7.672, 8.957, 11.057], [1.043, 8.726, 6.038], [5.571, 8.092, 9.571], [2.514, 9.02, 5.479], [9.442, 9.755, 8.165], [0.497, 1.064, 9.36], [4.476, 9.098, 7.383], [5.243, 9.44, 11.878], [7.927, 3.803, 6.417], [4.439, 1.345, 13.57], [8.487, 1.21, 6.614], [1.51, 3.627, 10.579], [1.993, 1.086, 14.513], [0.017, 8.71, 8.788], [6.906, 3.382, 15.893], [3.513, 2.834, 5.823], [10.406, 4.187, 16.071], [9.62, 2.353, 11.566], [0.571, 7.324, 5.378], [4.574, 1.642, 6.196], [4.758, 7.742, 8.217], [4.332, 3.798, 10.983], [9.64, 1.531, 10.156], [6.068, 0.167, 9.659], [7.48, 6.139, 12.09], [0.358, 5.767, 5.817], [2.849, 3.496, 11.479], [0.768, 9.944, 9.719], [5.62, 6.753, 7.279], [9.351, 6.058, 8.343], [1.702, 5.09, 9.846], [8.816, 4.973, 9.373], [4.083, 9.208, 5.802], [4.33, 5.033, 9.868], [7.54, 4.909, 16.086], [9.804, 0.37, 7.036], [9.81, 7.369, 9.246], [4.896, 7.964, 5.077], [0.142, 5.61, 7.438], [4.504, 1.344, 7.801], [7.445, 8.16, 13.703], [9.879, 3.068, 15.046], [0.369, 1.413, 7.74], [4.37, 0.25, 5.378], [7.071, 6.539, 13.571], [9.456, 5.36, 5.082], [9.392, 8.174, 16.359], [3.315, 7.041, 8.383], [3.287, 2.078, 14.459], [8.197, 9.178, 12.604], [8.207, 6.273, 7.229], [3.06, 4.377, 6.136], [7.349, 2.369, 6.825], [4.86, 7.199, 16.023], [9.924, 5.146, 23.877], [6.428, 7.953, 23.932], [7.999, 0.097, 19.765], [1.178, 9.104, 23.501], [9.926, 10.396, 23.878], [8.175, 3.853, 23.506], [4.645, 6.51, 18.42], [1.176, 7.634, 22.111], [1.174, 5.11, 21.919], [2.925, 5.146, 23.873], [3.132, 9.167, 19.787], [6.402, 8.518, 16.869], [2.926, 1.27, 22.403], [6.269, 9.169, 19.745], [8.178, 9.103, 23.506], [6.423, 2.703, 23.933], [6.425, 1.267, 22.408], [1.176, 3.854, 23.501], [8.174, 2.382, 22.119], [8.258, 6.442, 18.554], [2.927, 6.52, 22.403], [8.273, 4.899, 19.873], [4.684, 10.359, 21.92], [6.362, 1.151, 20.332], [2.927, 7.956, 23.928], [4.681, 5.11, 21.921], [4.676, 3.854, 23.503], [2.715, 3.866, 19.457], [2.868, 6.248, 20.323], [3.739, 5.343, 13.674], [8.177, 7.633, 22.117], [3.363, 8.162, 17.055], [6.372, 6.25, 20.333], [8.175, 5.107, 21.923], [9.94, 7.489, 18.11], [2.675, 7.51, 18.781], [1.345, -0.003, 19.726], [4.679, 7.634, 22.115], [9.924, 1.268, 22.406], [0.888, 8.784, 18.747], [1.092, 3.596, 17.08], [1.108, 6.26, 18.252], [4.657, 3.37, 17.992], [8.175, 10.358, 21.923], [5.891, 1.912, 17.089], [6.425, 5.144, 23.88], [9.934, 0.69, 20.158], [3.545, 5.879, 15.531], [0.418, 5.551, 15.406], [1.174, 10.359, 21.919], [2.683, 2.707, 17.805], [9.929, 7.955, 23.929], [4.684, 10.49, 19.847], [4.68, 9.104, 23.504], [1.174, 2.383, 22.112], [1.016, 4.964, 19.852], [1.81, 0.884, 17.951], [9.917, 3.829, 19.716], [9.999, 6.386, 20.323], [6.427, 6.517, 22.407], [4.677, 2.384, 22.113], [9.925, 6.519, 22.404], [6.426, 10.394, 23.882], [2.927, 10.396, 23.871], [6.618, 3.918, 19.466], [2.924, 2.706, 23.927], [2.332, 6.396, 12.951], [4.795, 4.781, 19.601], [2.975, 1.151, 20.302], [9.926, 2.705, 23.93], [8.565, 9.041, 18.594], [7.53, 0.092, 13.076], [9.79, 9.017, 12.916], [5.508, 6.508, 14.027], [8.972, 4.668, 16.877], [3.798, 1.962, 16.04], [7.54, 0.885, 17.901], [5.532, 10.204, 13.73], [9.254, 0.32, 15.347], [6.556, 7.478, 18.69], [8.011, 9.718, 16.604], [8.12, 2.091, 14.292], [0.151, 3.622, 11.429], [6.493, 0.663, 15.501], [7.249, 4.534, 10.754], [4.534, 9.004, 14.913], [4.676, 0.535, 17.93], [5.183, 4.368, 12.205], [1.332, 9.057, 14.927], [6.44, 5.909, 16.712], [0.625, 7.142, 14.066], [0.264, 0.044, 14.129], [2.915, 10.119, 16.251]]}, "run_times": ["melt and quench of 2 cells with the learned potential PET-MAD, 64 runs (166 atoms): 3,130 to 5,239 s each on 4 vCPUs (AMD EPYC, Intel Xeon).", "r²SCAN relaxation in VASP, 128 runs (166 atoms): 823 to 12,157 s each on 16 vCPUs (AMD EPYC, Intel Xeon).", "HSE06 single point in VASP, 4 runs (166 atoms): 1,653 to 2,322 s each on 16 vCPUs (AMD EPYC, Intel Xeon)."]}